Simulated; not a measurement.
{"material": "amorphous P₁₀Se₇₇S₁₃", "nominal_atomic_percent": {"P": 10.0, "S": 13.0, "Se": 77.0}, "how_its_cells_were_made": "A learned potential (a NEP) cooled 6 melts of about 100 atoms (starting temperature 1200 K) at 0.7 K/ps, under 0.3 GPa, and another, PET-MAD, annealed them. VASP, in r²SCAN+rVV10 without spin, then relaxed each glass's atoms and volume at 0 K. The melts were cooled under a load, which was chosen to bring six trial glasses near their measured densities. So fast a quench leaves more disorder than a real glass has, and the composition may really crystallise or unmix.", "cell": "Number 2 of 6. One cell's values scatter about the glass's.", "atoms_in_the_cell": {"P": 10, "S": 13, "Se": 77}, "structure": {"method": "A learned potential's quench, last relaxed in r²SCAN+rVV10 by our DFT code.", "cubic_cell_side_angstrom": 14.437, "positions_angstrom": {"P": [[6.62, 4.58, 13.04], [10.87, 11.56, 0.49], [9.54, 10.46, 7.03], [11.4, 5.28, 9.78], [3.5, 6.06, 12.02], [1.52, 6.64, 1.55], [3.56, 6.36, 4.21], [8.12, 5.61, 9.13], [12.06, 3.9, 12.7], [2.16, 8.59, 6.39]], "S": [[1.63, 4.84, 0.43], [6.75, 6.22, 7.61], [3.45, 6.88, 6.26], [12.59, 5.76, 12.83], [5.53, 2.76, 12.72], [2.81, 9.67, 7.87], [8.45, 6.84, 10.58], [11.55, 8.79, 11.76], [1.43, 0.02, 0.04], [3.01, 8.12, 11.82], [2.97, 7.89, 1.21], [8.66, 12.38, 7.26], [6.17, 0.69, 3.7]], "Se": [[10.84, 3.32, 0.08], [13.26, 8.73, 2.86], [11.43, 13.17, 2.01], [7.12, 0.1, 14.41], [4.07, 2.1, 1.16], [7.3, 1.8, 5.25], [4.59, 4.34, 4.52], [7.6, 12.47, 13.5], [0.14, 7.74, 6.38], [13.85, 7.34, 1.04], [1.97, 9.64, 4.35], [14.11, 11.61, 6.73], [1.36, 5.54, 12.79], [4.68, 14.24, 7.35], [9.98, 4.9, 8.01], [13.43, 0.57, 11.43], [4.85, 5.82, 13.84], [13.15, 4.49, 8.53], [10.14, 2.37, 3.22], [7.04, 11.61, 4.23], [3.96, 3.46, 6.63], [1.78, 11.43, 12.14], [13.77, 8.68, 11.6], [11.26, 6.63, 5.44], [9.46, 0.56, 9.4], [8.26, 3.57, 4.07], [14.08, 11.16, 9.03], [12.54, 4.62, 5.16], [9.97, 12.32, 13.03], [3.92, 12.47, 12.49], [4.07, 5.13, 10.24], [7.28, 12.1, 8.99], [8.05, 9.11, 5.88], [2.54, 13.45, 1.67], [10.93, 1.51, 6.15], [10.71, 3.42, 10.99], [7.78, 1.87, 8.44], [12.79, 9.9, 5.86], [9.42, 10.6, 1.92], [6.7, 8.4, 7.69], [5.33, 10.54, 3.09], [6.98, 3.67, 9.71], [13.91, 2.52, 12.69], [11.9, 3.94, 3.05], [12.7, 10.67, 14.04], [2.75, 1.16, 2.77], [2.18, 14.08, 10.01], [10.7, 11.18, 5.25], [7.15, 1.34, 12.32], [4.6, 8.95, 10.56], [1.52, 10.41, 14.23], [1.35, 0.87, 6.06], [11.22, 7.66, 3.37], [8.86, 5.69, 1.19], [3.46, 11.4, 4.34], [11.43, 1.46, 8.46], [7.58, 7.48, 2.09], [4.05, 0.87, 9.37], [6.25, 9.45, 12.16], [1.39, 5.75, 3.63], [14.19, 0.98, 4.32], [0.49, 5.71, 9.54], [5.17, 12.04, 7.98], [10.57, 1.09, 13.87], [14.4, 11.64, 1.06], [12.31, 14.32, 5.19], [7.53, 13.57, 2.94], [14.24, 7.95, 9.35], [12.48, 0.14, 0.45], [0.12, 0.72, 9.41], [4.95, 10.78, 13.67], [7.17, 4.12, 0.8], [7.83, 9.29, 0.67], [10.85, 9.71, 9.87], [1.68, 3.12, 6.75], [11.94, 11.79, 9.8], [2.87, 1.37, 13.57]]}}, "density": {"method": "The volume that VASP's r²SCAN+rVV10 gave after the learned potential's quench.", "known_error": "It was about 4% under the measured density in 32 chalcogenide glasses and films.", "g_per_cm3": 3.76}, "thermal_conductivity": {"method": "Calculated by the harmonic theory of Allen and Feldman, in r²SCAN+rVV10 without spin, by our plane-wave PAW DFT code. That relaxed the cell's atoms again at its volume, to 0.003 eV/Å, and found its force constants by perturbation theory, at 300 eV and Γ. They were interpolated to 4×4×4 wavevectors, with the long-ranged forces of the Born charges. A mode's diffusivity sums its couplings to the others by the heat flux, and we gave that sum's delta function a Gaussian's standard deviation of 0.4 meV, which is four spacings of the lower half of the modes. The modes have Bose–Einstein statistics, and the structure is frozen at every temperature. Anharmonicity, the long free paths of sound waves, any electrons' heat and a film's interfaces are left out.", "known_error": "It usually reads low, and it failed its check on changes. For about 35 chalcogenide glasses and films at room temperature, it gave a median of about 0.75 of the measured value, and 0.6 to 1.15 for eight in ten. Most bulk selenides read about 0.7, as did Ge₂Sb₂Te₅, the best-measured film, while one laboratory's films and two Te-rich glasses mostly read high. It followed the changes among bulk Ge–Ga–Se glasses, but among like tellurides it did worse than assuming none. Other temperatures are unchecked, and many such glasses soften or crystallise below 600 K.", "at_300_k_w_per_m_k": 0.132, "along_x_y_and_z_at_300_k_w_per_m_k": [0.14, 0.145, 0.11], "by_temperature_w_per_m_k": {"100 K": 0.123, "150 K": 0.128, "200 K": 0.13, "250 K": 0.131, "300 K": 0.132, "400 K": 0.133, "500 K": 0.133, "600 K": 0.133}}, "dielectric_response": {"method": "Perturbation theory in r²SCAN+rVV10 by our DFT code, on one shifted k-point, with the ions' part from the harmonic modes at Γ. One soft mode can dominate that part in a cell.", "known_error": "These weren't checked against measurements, and defect levels in a quenched cell's gap can inflate them. In 99 chalcogenide cells the electronic constant was a median 6% above that of a method in VASP, and the static one 9%.", "electronic_dielectric_constant": 6.96, "static_dielectric_constant": 9.23, "mean_born_charges_e": {"P": 1.96, "S": -0.94, "Se": -0.1}}, "run_times": ["r²SCAN+rVV10 relaxation, perturbation theory with a field and Allen–Feldman sums in our DFT code (100 atoms): 1,251 s on 16 vCPUs (AMD EPYC)."]}